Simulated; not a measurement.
{"formula": "MgZnPbAs2", "space_group": "P3m1", "property": "Bader charges", "method": {"name": "r²SCAN, with Bader's analysis of the density", "program": "our DFT code", "known_error": "In our tests on over 100 crystals, our DFT code's and VASP's mean charges of an element differed by 0.01 e in the median, and by about 0.3 e at most, in perchlorates, where our DFT code's match a calculation with all the electrons."}, "notes": ["Sites are numbered by element in the order of the structure's list, and are given only where an element's atoms differ by 0.05 e or more.", "A Bader charge is not an oxidation state: in a salt it's usually smaller, and in an alloy it also counts how the atoms share the space.", "Our own script averages the atoms' charges, and gives any maximum of the density on a bond between two like atoms of a non-metal or metalloid to those atoms.", "The values leave out spin–orbit coupling.", "The remaining notes are on the crystal's structure and ground state.", "Without spin–orbit coupling, the gap in r²SCAN of a compound of Pb, Bi or Po can be far wider than the real one, as it is in PbTe and Bi₂Te₃.", "With spin–orbit coupling a gap in r²SCAN is usually too narrow, so it needn't be nearer the real one than the gap without."], "values": {"mean_charges_e": {"Mg": 1.61, "Zn": 0.48, "Pb": 0.78, "As": -1.44}, "charges_of_unlike_sites_e": {"As1": -1.18, "As2": -1.69}, "mean_basin_volumes_Å3": {"Mg": 6.6, "Zn": 17.1, "Pb": 26.1, "As": 33.3}}, "structure": {"cell": {"a": 4.295, "c": 7.28}, "sites": [["Mg", "1a", 0, 0, 0], ["Zn", "1b", "1/3", "2/3", 0.2573], ["Pb", "1c", "2/3", "1/3", 0.6282], ["As", "1a", 0, 0, 0.3606], ["As", "1b", "1/3", "2/3", 0.8854]], "relaxed_in": "r²SCAN", "starting_structure": "a calculated one from the Open Quantum Materials Database"}, "ground_state": {"method": "r²SCAN", "program": "our DFT code", "energy_above_hull_meV_per_atom": 7, "magnetic_order": "none"}, "run_times": {"this_property": ["Our DFT code, r²SCAN single point with Bader charges (5 atoms, 375 k-points): 20 s on 4 vCPUs (Intel Xeon)."]}}